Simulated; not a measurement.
{"formula": "YPtGa5", "space_group": "P4/mmm", "property": "plasma frequency and Fermi velocity", "method": {"name": "r²SCAN", "program": "The DFT code and BoltzTraP2 26.3.1", "known_error": "In our tests on 28 metals, its plasma frequencies missed the measured ones by 13% in the median and were mostly too high, most of all in the magnets Fe and FeSn, at 1.7 and 2.6 times the measured."}, "notes": ["BoltzTraP2 interpolated the bands from 390 irreducible k-points. The sums over the Fermi surface are at 300 K, without spin–orbit coupling. The plasma frequency is Drude's, unscreened. All electrons are taken to have one mean free path λ, which isn't calculated. Correlations that make electrons heavier are left out."], "values": {"plasma_frequency_eV": 6.06, "rms_fermi_velocity_1e5_m_per_s": 8.87, "resistivity_times_mean_free_path_1e-16_ohm_m2": 12.4, "lowest_plasma_frequency_eV": 4.46, "highest_plasma_frequency_eV": 6.72, "resistivity_times_mean_free_path_along_best_axis_1e-16_ohm_m2": 10.2, "resistivity_times_mean_free_path_along_worst_axis_1e-16_ohm_m2": 21.6}, "structure": {"cell": {"a": 4.348, "c": 6.816}, "sites": [["Y", "1a", 0, 0, 0], ["Pt", "1b", 0, 0, 0.5], ["Ga", "1c", 0.5, 0.5, 0], ["Ga", "4i", 0, 0.5, 0.2976]], "relaxed_in": "r²SCAN", "starting_structure": "a calculated one from the Alexandria database"}, "ground_state": {"method": "r²SCAN", "program": "dft", "energy_above_hull_meV_per_atom": 25, "magnetic_order": "none"}, "notes_on_the_results": {"notes": ["The plasma frequency is 6.72 eV in the ab plane and 4.46 along c, with a root mean square of 6.06. On their own k-mesh, these sums have 0.33 states per eV and atom at the Fermi level.", "The resistivity times λ is 10.2 × 10⁻¹⁶ Ω m² in the ab plane and 21.6 along c, with a harmonic mean of 12.4."]}, "run_times": {"this_property": ["r²SCAN single point with band energies, 2 runs (7 atoms, 384 k-points): 12 s (bands at 72 k-points) and 22 s (bands at 165 k-points) on 4 vCPUs (AMD EPYC).", "r²SCAN single point with band energies, 3 runs (7 atoms, 384 k-points): from 10 s (bands at 390 k-points) to 13 s (bands at 320 k-points) on 16 vCPUs (AMD EPYC), summing to 35 s.", "BoltzTraP2, band interpolation and Boltzmann transport, 3 runs (7 atoms, 4 bands): from 8 s (390 irreducible k-points) to 9 s (165 irreducible k-points) on 4 vCPUs (AMD EPYC), summing to 26 s.", "Together these used 13 vCPU-minutes."]}}